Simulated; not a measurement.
{"formula": "Sr2AgAu6Zn", "space_group": "C2/m", "property": "electric field gradients and quadrupole couplings", "method": {"name": "r²SCAN", "program": "dft", "known_error": "These runs use's own PAW data, which differ from the ground state's."}, "notes": ["The gradients are for atoms at rest. Vzz is the tensor's principal value of largest size. A coupling is the size of eQVzz/h, for the isotope's tabulated quadrupole moment Q (Stone, IAEA, INDC(NDS)-0833, 2021). A site's number counts its element's sites in the structure's order.", "Spin–orbit coupling is left out, which can move the gradients at and beside Au. In our tests it moved some heavy elements' by next to nothing, and Bi's in Bi₂Se₃ by over half."], "caution": "Some of these results are doubtful; see the notes after them.", "structure": {"cell": {"a": 12.783, "b": 5.495, "c": 9.096, "beta": 132.5}, "sites": [["Sr", "4i", 0.2608, 0, 0.8072], ["Ag", "2a", 0, 0, 0], ["Au", "4i", 0.2512, 0, 0.3959], ["Au", "8j", -0.0027, 0.249, 0.7359], ["Zn", "2d", 0, 0.5, 0.5]], "relaxed_in": "r²SCAN", "starting_structure": "a calculated one from the Alexandria database"}, "values": {"sites": {"Sr": {"Vzz_1e21_V_per_m2": 0.76, "asymmetry": 0.16, "isotope": "87Sr", "quadrupole_coupling_size_MHz": 5.58, "highest_NQR_line_MHz": 0.928}, "Ag": {"Vzz_1e21_V_per_m2": -12.2, "asymmetry": 0.48}, "Au1": {"Vzz_1e21_V_per_m2": -24.8, "asymmetry": 0.07, "Vzz_axis": "at 31° to its shortest bond (to Zn)", "isotope": "197Au", "quadrupole_coupling_size_MHz": 328, "highest_NQR_line_MHz": 164}, "Au2": {"Vzz_1e21_V_per_m2": -28.2, "asymmetry": 0.15, "Vzz_axis": "at 38° to its shortest bond (to Zn)", "isotope": "197Au", "quadrupole_coupling_size_MHz": 373, "highest_NQR_line_MHz": 187}, "Zn": {"Vzz_1e21_V_per_m2": -6.99, "asymmetry": 0.17, "isotope": "67Zn", "quadrupole_coupling_size_MHz": 20.6, "highest_NQR_line_MHz": 6.15}}}, "ground_state": {"method": "r²SCAN", "program": "dft", "energy_above_hull_meV_per_atom": 89, "magnetic_order": "none"}, "notes_on_the_results": {"notes": ["By Löwdin's projections in the DFT code, Au1's d orbitals hold 9.77 electrons, and dxy + dx²−y² − (dxz + dyz)/2 − dz² is +0.03, with z along the axis of Vzz; Au2's d orbitals hold 9.73 electrons, and dxy + dx²−y² − (dxz + dyz)/2 − dz² is +0.05, with z along the axis of Vzz. These counts move charge from anions to cations, so they compare only between sites with like neighbours, and to about 0.03 electron. A positive imbalance makes Vzz more positive, but uneven p orbitals, which aren't counted, often outweigh it.", "The gradient at Au1 and Au2 is less sure than the known error says. Those of linear gold(I) were 11 to 38% too small, and those of square-planar gold(III) up to 1.9 mm/s off, most of all where the measured one is near zero.", "At Sr, Ag and Zn, a coarser mesh of k-points may change the gradient by up to a quarter, or by 0.04 × 10²¹ V/m² where it is small."]}, "run_times": {"this_property": ["r²SCAN single point with electric field gradients (10 atoms, 1,620 k-points): 41 s on 16 vCPUs (Intel Xeon).", "r²SCAN single point with electric field gradients on a coarser k-mesh as a check (10 atoms, 864 k-points): 48 s on 16 vCPUs (Intel Xeon).", "r²SCAN single point (10 atoms, 384 k-points): 31 s on 16 vCPUs (Intel Xeon).", "Together these used 32 vCPU-minutes."]}}